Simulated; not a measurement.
{"formula": "Ti3SBr7", "space_group": "P3m1", "property": "band gap", "method": {"name": "HSE06, without phonons or spin–orbit coupling", "program": "dft", "known_error": "In our tests on 44 magnetic insulators of 3d metals, HSE06 missed the measured gap, mostly an edge of absorption, by 0.7 eV on average, and was usually too wide."}, "notes": ["The least direct gap is taken within one spin.", "HSE06 can hold up moments and open a false gap in a compound that is really a metal, as many with one d electron or a mixed valence are.", "The remaining notes are on the crystal's structure and ground state.", "r²SCAN+U+rVV10 can choose the wrong magnetic order, or give one to a crystal that really has none.", "A U can give moments to a compound with one d electron that really has none, as it does the metal SrVO₃, and VO₂, whose ions really pair."], "values": {"band_gap_eV": 2.0, "gap_type": "indirect", "valence_top_at": "M", "conduction_bottom_at": "A", "least_direct_gap_eV": 2.15, "least_direct_gap_at": "A", "sizes_of_the_largest_moments_within_atomic_spheres_μB": {"Ti": 0.83}}, "structure": {"cell": {"a": 7.426, "c": 6.135}, "sites": [["Ti", "3d", 0.1591, 0.8409, 0], ["S", "1a", 0, 0, 0.209], ["Br", "1b", "1/3", "2/3", 0.7489], ["Br", "3d", 0.4969, 0.5031, 0.2322], ["Br", "3d", 0.8367, 0.1633, 0.7461]], "relaxed_in": "r²SCAN+U+rVV10 (U = 1.4 eV on Ti)", "starting_structure": "a calculated one, made by putting other elements into a structure from the Materials Project or the Crystallography Open Database and relaxing it with the learned potential PET-OMat"}, "ground_state": {"method": "r²SCAN+U+rVV10", "program": "dft", "energy_above_hull_meV_per_atom": 15, "band_gap_eV": 1.21, "magnetic_order": "ferromagnetic", "kind_of_order_is_decided_in_this_method": false}, "notes_on_the_results": {"notes": ["Both edges belong to the majority spin."]}, "run_times": {"this_property": ["HSE06 single point with band energies (11 atoms, 36 k-points, bands at 6 k-points, spin-polarised): 95 s on 16 vCPUs (AMD EPYC)."]}}